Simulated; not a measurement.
{"formula": "PbZr3O7", "space_group": "P2_1/m", "property": "Seebeck coefficient against doping and temperature", "of": {"carriers": "holes"}, "method": {"name": "Boltzmann equation at a constant relaxation time, on HSE06's bands with spin–orbit coupling, as our own script fitted them to its levels and r²SCAN's", "program": "The DFT code and BoltzTraP2 26.3.1", "known_error": "In our only tests with gaps over 1 eV in r²SCAN, on three oxides and TiCoSb, whose gaps reach 2.2 eV, it fell short of all 14 measured coefficients, typically by a third. Our checks add no k-points between the lines that a note describes, so a value can occasionally be off by several times what they show, above all where many bands cross near an edge, as in a supercell."}, "notes": ["Each mass is that of one parabolic band with as many holes and the same conductivity or Seebeck coefficient.", "While one sign of carrier conducts, the coefficient depends on how the relaxation time changes with energy, and not on its length. The second set of values has scattering in proportion to the density of states, which in doped crystals missed measurements by more, nearly always falling short, and sometimes had the wrong sign.", "The highest power factor is sought among the dopings of 10¹⁷ to 10²¹ per cm³ that give the coefficient the carriers' own sign, and leave the Fermi level within 0.5 eV of the gap.", "Doping only moves the Fermi level in the static crystal's bands, which is crude at 10²¹ per cm³. Phonon drag and polarons are left out, and whether the crystal can be so doped or so heated isn't calculated.", "The remaining notes are on the crystal's structure and ground state.", "The gap in r²SCAN is typically 20 to 30% too narrow, by our tests.", "With spin–orbit coupling a gap in r²SCAN is usually too narrow, so it needn't be nearer the real one than the gap without."], "caution": "Some of these results are doubtful; see the notes after them.", "structure": {"cell": {"a": 7.059, "b": 4.005, "c": 11.647, "beta": 97.64}, "sites": [["Pb", "2e", 0.0164, 0.25, 0.3705], ["Zr", "2e", 0.3125, 0.25, 0.9318], ["Zr", "2e", 0.4498, 0.25, 0.6061], ["Zr", "2e", 0.7623, 0.25, 0.8429], ["O", "2e", 0.0509, 0.25, 0.8592], ["O", "2e", 0.1561, 0.25, 0.5575], ["O", "2e", 0.2455, 0.25, 0.1087], ["O", "2e", 0.4475, 0.25, 0.7863], ["O", "2e", 0.5294, 0.25, 0.4312], ["O", "2e", 0.6391, 0.25, 0.0162], ["O", "2e", 0.7484, 0.25, 0.6712]], "relaxed_in": "r²SCAN", "starting_structure": "a guess, made by putting other elements into another crystal's structure, and relaxing or resizing it with learned potentials"}, "values": {"net_doping_per_cm3": [1e+18, 1e+19, 1e+20, 1e+21], "seebeck_coefficient_microvolt_per_K": {"300 K": [663, 464, 266, 79], "600 K": [719, 520, 322, 125], "900 K": [748, 550, 351, 152]}, "seebeck_coefficient_with_scattering_by_density_of_states_microvolt_per_K": {"300 K": [652, 453, 254, 58], "600 K": [702, 504, 305, 109], "900 K": [745, 547, 349, 158]}, "seebeck_coefficient_by_axis_microvolt_per_K": {"best conducting": {"300 K": [665, 467, 269, 87], "600 K": [728, 530, 331, 137], "900 K": [760, 561, 363, 164]}, "second": {"300 K": [658, 460, 261, 64], "600 K": [699, 500, 301, 93], "900 K": [719, 520, 321, 114]}, "third": {"300 K": [null, null, null, null], "600 K": [null, null, null, null], "900 K": [null, null, null, null]}}, "conductivity_over_relaxation_time_1e18_per_ohm_m_s": {"300 K": [0.011, 0.11, 1.1, 9.6], "600 K": [0.0092, 0.092, 0.91, 7.9], "900 K": [0.0075, 0.075, 0.74, 6.5]}, "conductivity_over_relaxation_time_by_axis_1e18_per_ohm_m_s": {"best conducting": {"300 K": [0.022, 0.22, 2.1, 20], "600 K": [0.019, 0.19, 1.9, 17], "900 K": [0.016, 0.16, 1.6, 15]}, "second": {"300 K": [0.011, 0.11, 1.1, 9.3], "600 K": [0.0086, 0.086, 0.84, 6.7], "900 K": [0.0063, 0.062, 0.61, 4.8]}, "third": {"300 K": [null, null, null, null], "600 K": [null, null, null, null], "900 K": [null, null, null, null]}}, "fermi_level_below_the_valence_band_top_eV": {"300 K": [-0.15, -0.09, -0.03, 0.07], "600 K": [-0.34, -0.22, -0.1, 0.05], "900 K": [-0.55, -0.37, -0.19, 0.02]}, "conductivity_mass_in_electron_masses": {"300 K": [2.6, 2.6, 2.6, 2.9], "600 K": [3.1, 3.1, 3.1, 3.6], "900 K": [3.7, 3.8, 3.8, 4.3]}, "seebeck_mass_in_electron_masses": {"300 K": [3.7, 3.7, 3.6, 2.8], "600 K": [2.9, 2.9, 2.8, 2.4], "900 K": [2.4, 2.4, 2.4, 2.1]}, "highest_power_factor_over_relaxation_time_1e10_W_per_m_K2_s": {"300 K": 9.5, "600 K": 14, "900 K": 16}, "doping_at_that_power_factor_per_cm3": {"300 K": 3e+20, "600 K": 5e+20, "900 K": 6e+20}, "seebeck_coefficient_at_that_power_factor_microvolt_per_K": {"300 K": 172, "600 K": 184, "900 K": 192}, "gap_of_these_bands_eV": 3.97}, "ground_state": {"method": "r²SCAN", "program": "dft", "energy_above_hull_meV_per_atom": 58, "magnetic_order": "none"}, "notes_on_the_results": {"notes": ["The bands are r²SCAN's, corrected by a fit to HSE06's own levels at 36 k-points. Near the edges the fit misses a point that is left out of it by about 1 meV, on average.", "The bands have a gap of 3.97 eV, against a gap of 3.24 eV in r²SCAN with spin–orbit coupling.", "Within 0.3 eV of their top, the valence bands have maxima at a point near k = (0.5, 0.45, −0.44) (2 valleys) and at the zone-boundary point k = (0.5, 0, −0.5) (one valley, 0.30 eV lower). Here k is in the reciprocal axes of the conventional cell. Valleys with a barrier of under 15 meV between them count as one. Where two bands cross, the interpolation can make the crossing look like a valley.", "The sums count the calculated bands' states within 1.2 eV of the band edges, with BoltzTraP2's limit on the Fermi function's argument (fd._FD_XMAX) set to 60. For the second set, our script finds the mean squared velocity at each energy in bins of 0.005 meV, on up to eight randomly shifted k-meshes.", "BoltzTraP2 interpolated the bands from 967 k-points that symmetry leaves distinct, and misses further points near the edges by about 1 meV. The crystal's lattice planes lie up to 11.5 Å apart, so each k-point near a band edge was put on a line of 16 across the zone, at right angles to those planes. As a check, the sums were repeated with lines of half as many, and with a Fourier series that is smoother from one line to the next, each time with other random shifts. That changes the given tables of Seebeck coefficients and conductivities by 3% or less, with a coefficient's size taken as at least 86 μV/K and at most 500. Any that it changes by over 5%, or doesn't give, is null, as is an axis's coefficient wherever its conductivity is. So is any mass or power factor that rests on one, or itself changes by over 10%, or whose best doping isn't settled. The values along an axis are null wherever it conducts under 2% as well as the best, since the fit's errors of a few meV can exceed the bands' own dispersion along it.", "The values without an axis are for grains of all orientations side by side. In so low a symmetry the axes are the conductivity's principal ones, which are found anew at each doping and temperature. It can conduct under 5% as well along the third as it does at best, so the coefficient there is of little use."]}, "run_times": {"this_property": ["r²SCAN+SOC single point with band energies, 8 runs (22 atoms, 30 k-points): from 23 s (bands at 8 k-points) to 2.5 min (bands at 54 k-points) on 16 vCPUs (Intel Xeon), summing to 8.3 min.", "Gaussian-process model of a hybrid's correction to the bands, 3 runs: 1 to 2 s each on 4 vCPUs (AMD EPYC), summing to 4 s.", "HSE06+SOC single point with band energies, 3 runs (22 atoms, 12 k-points, light settings): from 2.5 min to 3.8 min (both of those: bands at 9 k-points) on 32 vCPUs (Intel Xeon), summing to 9.8 min.", "r²SCAN+SOC single point with band energies, 10 runs (22 atoms, 30 k-points): from 50 s (bands at 75 k-points) to 4.5 min (bands at 76 k-points) on 16 vCPUs (Intel Xeon), summing to 18 min.", "BoltzTraP2, band interpolation and Boltzmann transport, 3 runs (22 atoms, 6 bands): from 21 s (491 irreducible k-points) to 31 s (967 irreducible k-points) on 4 vCPUs (AMD EPYC), summing to 81 s.", "BoltzTraP2, band interpolation and search for valleys (22 atoms, 6 bands, 220 irreducible k-points): 5 s on 4 vCPUs (AMD EPYC).", "Together these used 12 vCPU-hours."]}}